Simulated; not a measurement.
{"property": "adsorption energy beyond DFT", "adsorbate": "H", "adsorbate_name": "hydrogen atom", "adsorbate_formula": "H", "surface": "Ru(0001), with a quarter layer of O in hcp hollows (2×2)", "series": ["Adsorption of single atoms on Ru(0001), with a quarter layer of O in hcp hollows (2×2), changing the element", "Adsorption of H on metals with adsorbed O, changing the metal, with its usual cover of O", "Adsorption of H on the metals, nitrides and oxides that meet in selective deposition, changing the surface", "Adsorption of H on Ru(0001), changing how the surface is ended"], "definition": "The energy of the slab with one adsorbate, less those of the relaxed clean slab and the free adsorbate, so that a negative one means binding. It has no zero-point, thermal or spin–orbit term.", "slab": "The slab was cut from the bulk crystal, with 4 atomic layers. The lowest 2 are held at the bulk's places. Its cell has 64 Ru and 4 O, and one adsorbate on one side, which is 0.99 per nm².", "structures": "A value beyond DFT is from single points on r²SCAN+rVV10's lattice and structures, and not at its own minimum. The structure with the adsorbate is the lowest found in which it stays whole, from poses that learned potentials proposed. It is bonded to 3 Ru of the surface, in a hollow with an atom of the next layer beneath it.", "methods": {"RPA": "Exact exchange and the RPA's correlation on PBEsol's orbitals, with PAW, cutoffs of 570 eV for the orbitals and 200 eV for the response, and the DFT code's own corrections for that cutoff and for the mesh. It takes the whole slab, without spin, in a cell 20 Å high, with a shifted 2×2 mesh, and the free adsorbate in a box, spin-polarised, with 1 unpaired electron. The slab has Fermi–Dirac smearing of 0.1 eV.", "the functionals": "Plane-wave PAW DFT, with a dipole correction and Gaussian smearing of 0.2 eV, extrapolated to none. r²SCAN+rVV10 relaxed the slabs at a cutoff of 570 eV with a shifted 2×2 mesh, and their energies are single points with a shifted 3×3 mesh. rev-vdW-DF2, vdW-DF2 and RPBE each relaxed the lowest structure and its references again, with no search of its own (so a looser form may be lower in it) and with the slab scaled to its own lattice, at 510 eV (570 for vdW-DF2). The free adsorbate is in a box, at Γ with 0.01 eV of smearing. The DFT code's cutoffs are the middle of a smooth edge, and its single points have its search for lower electronic states. The slab's runs have no spin, and that with the adsorbate was tested for a magnetic state."}, "known_errors": {"beyond DFT": "This sort of face and adsorbate is unchecked against measurements. Against 14 measured energies of H, O, I, CH₃, CO and NO on late transition metals, RPA erred by 0.12 eV (6%) on average, which met our marks; r²SCAN+rVV10 erred by 0.54 eV (27%) in the same cases. In tests of convergence alone, a finer mesh or a higher response cutoff moved the RPA by 0.01 eV (1%) on average.", "the functionals": "This sort of face wasn't checked against measurements. On others r²SCAN+rVV10 mostly bound small adsorbates too strongly, with mean errors of 23% for atoms, radicals and CO on bare metals, 31% for other molecules there and 41% on bare conducting compounds. Against the RPA on its own structures, on Cu, Ru, Mo and TiN, r²SCAN+rVV10 bound molecules more strongly by 0.42 eV on average (44%, in 38 cases), and atoms and radicals by 0.45 eV (12%, in 17). rev-vdW-DF2 did so by 21% and 13%. In 70 random cases, two searches that were at least as thorough as this one differed by over 0.05 eV in five (by up to 1.2 eV, or about 50%), and in a sixth only one of them found a minimum with the molecule whole. So a lower structure is missed in a few per cent or more. In 25 cases, 1.3 to 2 times the area moved the energy by 0.02 eV on average (1%), and 0.19 at most. On ten metallic faces two more held layers moved CO's and O's energies by 0.06 eV on average (2%), and by 0.13 at most."}, "adsorption_energy_eV": {"RPA": -2.62, "r²SCAN+rVV10": -2.76, "rev-vdW-DF2": -2.78, "vdW-DF2": -2.5, "RPBE": -2.5}, "agreement": "All the methods agree on the sign.", "structure": {"about": "In Å, from the slab's nearest atom, with z along the outward normal.", "cell_ang": [[10.788, 0.0, 0.0], [-5.394, 9.343, 0.0], [0.0, 0.0, 24.0]], "adsorbate": ["H 0.02 -1.49 1.12"], "nearest_atoms_of_the_slab": ["Ru 0.00 0.00 0.00", "Ru 1.30 -2.41 0.11", "Ru -1.29 -2.41 0.11", "O 2.77 -1.58 1.21", "O -2.74 -1.58 1.21", "Ru 0.01 -1.61 -2.01", "Ru 2.70 0.07 0.07", "Ru 0.00 -4.61 0.06", "Ru -2.70 0.07 0.07", "Ru 1.38 0.77 -2.02"]}, "run_times": ["the RPA on PBEsol's orbitals, in the DFT code, 2 runs (68 to 69 atoms): 124 to 128 s each on one H200.", "the RPA on PBEsol's orbitals, for the free adsorbate, in the DFT code (1 atoms): 11 s on one H100."]}